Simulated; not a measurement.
{"formula": "Zr4MnBi", "space_group": "Pnma", "property": "orbital make-up of the electronic states", "method": {"name": "r²SCAN, with Löwdin's projections of the states", "program": "our DFT code", "known_error": "In our tests on 61 crystals, our DFT code and VASP agreed within 0.05 eV on a centre and 1 point on a share nine times in ten, but another choice of orbitals often changes a share by 10 to 60% of itself, and typically moves a centre by 0.1 eV, or by 0.3 for an early metal's d and 0.7 for a metal's p."}, "notes": ["Our DFT code projects the states on free atoms' orbitals, made orthogonal by Löwdin's method, and our own script averages over energy, so counts and shares are approximate.", "A shell's centre is the mean energy of the middle 80% of its filled states, over all its element's atoms, and its marks are the means around their 10% and 90% points. Its count includes its share of the bonds, so a formally empty shell has one too.", "Energies are from the Fermi level, and states are counted down to −12 eV, or −17 for Zr 4d, Bi 6s and Bi 6p. A shell may have gaps between its marks, so its centre is a mean and needn't be a level. Weight in a distant band can pull a mark far out, and the centre too.", "Densities of states are of both spins, and are converged to about 5%, except beside narrow peaks and in dips. Those at the Fermi level are averaged over about 0.1 eV, so beside a steep edge they take in its tail.", "The rest of the states lies in shells that aren't named, such as most elements' outer s, or in no orbital, as between the atoms. Most metals' empty p shells aren't projected on, so their neighbours' counts and shares take in part of that weight.", "These states are calculated without spin–orbit coupling, which would split Bi 6p.", "The remaining notes are on the crystal's structure and ground state.", "r²SCAN can give a metal moments that are too large, or that the real one lacks, and can choose the wrong order."], "structure": {"cell": {"a": 7.774, "b": 3.753, "c": 18.15}, "sites": [["Zr", "4c", 0.0048, 0.25, 0.0672], ["Zr", "4c", 0.0351, 0.25, 0.7898], ["Zr", "4c", 0.1319, 0.25, 0.5518], ["Zr", "4c", 0.1529, 0.25, 0.3518], ["Mn", "4c", 0.2478, 0.25, 0.9478], ["Bi", "4c", 0.2729, 0.25, 0.1873]], "relaxed_in": "r²SCAN", "starting_structure": "a calculated one from the Alexandria database"}, "values": {"filled_shells": {"Zr 4d": {"electrons_per_atom": 3.1, "centre_eV": -1.58, "lower_mark_eV": -3.7, "upper_mark_eV": -0.4}, "Mn 3d": {"electrons_per_atom": 5.7, "centre_eV": -2.39, "lower_mark_eV": -3.1, "upper_mark_eV": -0.8}, "Bi 6s": {"electrons_per_atom": 1.6, "centre_eV": -11.7, "lower_mark_eV": -12.2, "upper_mark_eV": -9.5}, "Bi 6p": {"electrons_per_atom": 3.6, "centre_eV": -3.43, "lower_mark_eV": -4.9, "upper_mark_eV": -1.3}}, "states_at_the_fermi_level_per_eV_per_atom": 0.57, "mean_states_per_eV_per_atom_in_ranges_from_the_fermi_level": {"−1.5 to 0 eV": 1.07, "−0.3 to 0 eV": 0.67, "0 to 0.3 eV": 0.77, "0 to 1.5 eV": 0.9}, "shares_at_the_fermi_level_percent": {"Zr 4d": 78, "Mn 3d": 9, "Bi 6p": 2, "the rest": 11}, "states_at_the_fermi_level_per_eV_per_atom_of_its_element": {"Zr 4d": 0.67, "Mn 3d": 0.32, "Bi 6s": 0.009, "Bi 6p": 0.068}}, "ground_state": {"method": "r²SCAN", "program": "our DFT code", "energy_above_hull_meV_per_atom": 43, "magnetic_order": "antiferromagnetic"}, "notes_on_the_results": {"notes": ["Within 1.5 eV of the Fermi level the density of states, per eV and atom and averaged over about 0.1 eV, is highest (1.39) at −0.60 eV. It stays above half of that from −2.03 to −0.18 eV, which reaches beyond those 1.5 eV. Within 1.5 eV of the Fermi level it is lowest (0.57) at the Fermi level."]}, "run_times": {"this_property": ["Our DFT code, r²SCAN single point with density of states (24 atoms, 150 k-points, 648-point k-mesh for the density of states, spin-polarised): 8.9 min on 16 vCPUs (AMD EPYC)."]}}